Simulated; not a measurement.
{"formula": "ZnSnGe2Cl8", "space_group": "P-1", "property": "relaxed structure and formation energy", "method": {"name": "r²SCAN+rVV10", "program": "dft", "known_error": "On layered crystals in our tests, it missed measured formation enthalpies by 0.08 eV per atom and volumes by 1.9% on average. Its competing phases and elements may have used any of our builds. Put on one zero, their energies agreed within 0.13 meV per atom in nine of ten, but about one magnetic run in fifty ended in another state."}, "notes": ["The values with spin–orbit coupling rest on a further run, with no atom moved. All the others leave it out.", "The hull is built from a list of measured and predicted phases of these elements, in the same method. Most of those were relaxed by a learned potential and then loosely by DFT, which in a few left the potential's cell as it was.", "A label such as Cl1 counts that element's sites, in the structure's order.", "Through its 6 Cl, Zn shares edges with 2 Sn, and corners with 4 Ge. Through its 6 Cl, Sn shares edges with 2 Zn, and corners with 4 Ge. Through its 3 Cl, Ge shares corners with 2 Zn and 2 Sn.", "The formation energy is relative to hcp Zn, grey Sn, diamond Ge and Cl₂ molecules.", "Our list of phases has no other structure of this formula, so none was compared.", "The gap of a halide in r²SCAN+rVV10 is typically 25 to 35% too narrow, by our tests."], "caution": "Some of these results are doubtful; see the notes after them.", "values": {"formation_energy_eV_per_atom": -1.07, "energy_above_hull_meV_per_atom": 72, "cohesive_energy_eV_per_atom": 3.05, "band_gap_eV": 3.19, "gap_is_direct": false, "least_direct_gap_eV": 3.4, "density_g_per_cm3": 3.26, "volume_Å3_per_atom": 26.0, "magnetic_order": "none", "formation_energy_with_spin_orbit_eV_per_atom": -1.067, "band_gap_with_spin_orbit_eV": 3.14, "least_direct_gap_with_spin_orbit_eV": 3.35, "dimensions_of_bonding": 2, "is_polar": false, "nearest_neighbours_Å": {"Ge–Cl": 2.34, "Zn–Cl": 2.34, "Sn–Cl": 2.8}, "neighbours": {"Zn": "6 Cl (2 at 2.34, 2 at 2.51 and 2 at 2.57 Å) [ZnCl₆ octahedron]", "Sn": "6 Cl (2 at 2.80, 2 at 2.87 and 2 at 2.91 Å) [SnCl₆ octahedron, angles 75 to 105°]", "Ge": "3 Cl (2 at 2.34 and 1 at 2.47 Å) [GeCl₃ trigonal pyramid]", "Cl1": "1 Zn at 2.34 Å and 1 Sn at 2.80 Å (Zn–Cl–Sn 98°)", "Cl2": "1 Ge at 2.34 Å and 1 Zn at 2.51 Å (Ge–Cl–Zn 139°)", "Cl3": "1 Ge at 2.34 Å and 1 Sn at 2.91 Å (Ge–Cl–Sn 117°)", "Cl4": "1 Ge at 2.47 Å, 1 Zn at 2.57 Å and 1 Sn at 2.87 Å"}, "shortest_distances_of_other_pairs_Å": {"Ge–Ge": 3.82, "Zn–Sn": 3.9}, "lowest_mixture_of_other_formulas": [{"formula": "GeCl4", "space_group": "P2_1/c", "share_of_atoms": 0.417, "formation_energy_eV_per_atom": -1.155, "structure_is_from": "the Materials Project"}, {"formula": "SnCl2", "space_group": "Pnma", "share_of_atoms": 0.25, "formation_energy_eV_per_atom": -1.218, "structure_is_from": "the Materials Project"}, {"formula": "ZnCl2", "space_group": "P4_2/nmc", "share_of_atoms": 0.25, "formation_energy_eV_per_atom": -1.424, "structure_is_from": "the Materials Project"}, {"formula": "Ge", "share_of_atoms": 0.083}], "energy_above_that_mixture_meV_per_atom": 72}, "structure": {"cell": {"a": 5.844, "b": 6.89, "c": 7.803, "alpha": 89.08, "beta": 95.66, "gamma": 86.58}, "sites": [["Zn", "1a", 0, 0, 0], ["Sn", "1b", 0, 0, 0.5], ["Ge", "2i", 0.4761, 0.4081, 0.77], ["Cl", "2i", 0.203, 0.8188, 0.8066], ["Cl", "2i", 0.1986, 0.3029, 0.9411], ["Cl", "2i", 0.2572, 0.3493, 0.5102], ["Cl", "2i", 0.3131, 0.9113, 0.2477]], "relaxed_in": "r²SCAN+rVV10", "before_relaxation": {"source": "a calculated one from the Alexandria database", "space_group": "P-1", "cell": {"a": 6.191, "b": 6.967, "c": 8.15, "alpha": 89.95, "beta": 89.8, "gamma": 88.1}, "sites": [["Zn", "1a", 0, 0, 0], ["Sn", "1b", 0, 0, 0.5], ["Ge", "2i", 0.4714, 0.4279, 0.7631], ["Cl", "2i", 0.1819, 0.8421, 0.7957], ["Cl", "2i", 0.2446, 0.3108, 0.9694], ["Cl", "2i", 0.2665, 0.3273, 0.5305], ["Cl", "2i", 0.2783, 0.8605, 0.2387]]}}, "notes_on_the_results": {"notes": ["DFT reaches this structure both by itself and after a learned potential has taken the relaxation's first steps. No distortion of lower symmetry was looked for, except any that an order of spins or orbitals brings, so the crystal may be unstable against one.", "The crystal's relaxation moved far from the starting structure.", "The strongest bonds, judged by their lengths, form layers, and the shortest contact between those is Ge–Cl at 3.20 Å.", "No moments survive from a start with parallel spins.", "The band gap is indirect, from a point near k = (0, 0.17, 0.29) to a point near k = (0.12, 0.43, −0.14). The least direct gap lies at Γ. Here k is in the reciprocal axes of the conventional cell."]}, "run_times": {"relaxation_and_ground_state": ["The learned potential PET-MAD, first guess at the structure, which DFT may not use (12 atoms): 11 s on 4 vCPUs (AMD EPYC).", "r²SCAN+rVV10 single point, 2 runs (12 atoms, 36 k-points, spin-polarised): 7 to 10 s each on 16 vCPUs (Intel Xeon).", "r²SCAN+rVV10 single point (12 atoms, 24 k-points): 13 s on 4 vCPUs (Intel Xeon).", "r²SCAN+rVV10 relaxation, 4 runs (12 atoms): from 14 s (24 k-points, 7 steps) to 22 s (36 k-points, 9 steps) on 16 vCPUs (Intel Xeon), summing to 73 s.", "r²SCAN+rVV10 single point with band energies, 3 runs (12 atoms, 32 k-points): from 7 s (bands at 45 k-points) to 20 s (bands at 132 k-points) on 16 vCPUs (Intel Xeon), summing to 35 s.", "r²SCAN+rVV10 single point with band energies (12 atoms, 32 k-points, bands at 15 k-points): 19 s on 4 vCPUs (Intel Xeon).", "r²SCAN+rVV10+SOC single point with band energies (12 atoms, 24 k-points, bands at 14 k-points): 12 s on 16 vCPUs (Intel Xeon).", "Together these used 39 vCPU-minutes."]}}